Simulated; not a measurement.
{"series": "Defects on O's site in monoclinic ZrO2, at a charge of −1, as scatterers of heat", "what_changes": "the guest", "about": "These values are gathered from the members' own records, and the series may have further members that aren't given here. A pair of members is compared in the methods that have both. The methods disagree on it if two put it in opposite orders, each by more than any stated margin, and it's otherwise too close to tell if one is within that margin. Signs are counted likewise. A percentage is null where the mean size is within the margin. Agreement between methods doesn't show that they're right.", "quantities": [{"quantity": "the thermal resistivity that 1e20 defects per cm³ add at 300 K, in m K/kW", "methods_and_checks": ["Each value is from VASP's force constants in that method, our T-matrix for one defect, and phono3py's Boltzmann equation, with our own sum over the three lowest branches. HSE06 and PBEsol take part of their force constants from r²SCAN, so the three aren't independent. Scattering by free carriers is left out, and for dopants that give them the measured added resistivity is typically four times r²SCAN's. For other impurities r²SCAN's is typically off by a factor of 1.6, either way. Both missed our pass mark of 1.5. Defects nearly always lower the conductivity, so the tally of signs says little here."], "members": [{"member": "H", "note": "It's rough in PBEsol, for a reason that its own record gives. It's at 4e (0.4302, 0.1654, 0.6567).", "r²SCAN": 15.4, "HSE06": 15.1, "PBEsol": 16.3}, {"member": "N", "note": "It's at 4e (0.4302, 0.1654, 0.6567).", "r²SCAN": 1.88, "HSE06": 1.98, "PBEsol": 1.92}], "agreement": {"all methods": {"on_each_member's_sign": {"agree": 2, "disagree": 0}, "on_each_pair's_order": {"agree": 1, "disagree": 0}}, "HSE06 against r²SCAN": {"on_each_member's_sign": {"agree": 2, "disagree": 0}, "on_each_pair's_order": {"agree": 1, "disagree": 0}, "mean_difference": -0.1, "mean_absolute_difference_as_percent_of_the_mean_size": 2.3, "mean_absolute_difference_in_changes_between_members_as_percent_of_their_mean_size": 3.0}, "PBEsol against r²SCAN": {"on_each_member's_sign": {"agree": 2, "disagree": 0}, "on_each_pair's_order": {"agree": 1, "disagree": 0}, "mean_difference": 0.47, "mean_absolute_difference_as_percent_of_the_mean_size": 5.4, "mean_absolute_difference_in_changes_between_members_as_percent_of_their_mean_size": 6.4}}}, {"quantity": "the fall in the conductivity, as a mean over directions, at 300 K with 1e20 defects per cm³, in per cent", "methods_and_checks": ["Each value is from VASP's force constants in that method, our T-matrix for one defect, and phono3py's Boltzmann equation, with our own sum over the three lowest branches. HSE06 and PBEsol take part of their force constants from r²SCAN, so the three aren't independent. Scattering by free carriers is left out, and for dopants that give them the measured added resistivity is typically four times r²SCAN's. For other impurities r²SCAN's is typically off by a factor of 1.6, either way. Both missed our pass mark of 1.5. Defects nearly always lower the conductivity, so the tally of signs says little here."], "members": [{"member": "H", "note": "It's rough in PBEsol, for a reason that its own record gives. It's at 4e (0.4302, 0.1654, 0.6567).", "r²SCAN": 14.3, "HSE06": 13.9, "PBEsol": 15.1}, {"member": "N", "note": "It's at 4e (0.4302, 0.1654, 0.6567).", "r²SCAN": 2.0, "HSE06": 2.1, "PBEsol": 2.0}], "agreement": {"margin": 1.0, "all methods": {"on_each_member's_sign": {"agree": 2, "disagree": 0}, "on_each_pair's_order": {"agree": 1, "disagree": 0}}, "HSE06 against r²SCAN": {"on_each_member's_sign": {"agree": 2, "disagree": 0}, "on_each_pair's_order": {"agree": 1, "disagree": 0}, "mean_difference": -0.15, "mean_absolute_difference_as_percent_of_the_mean_size": 3.1, "mean_absolute_difference_in_changes_between_members_as_percent_of_their_mean_size": 4.1}, "PBEsol against r²SCAN": {"on_each_member's_sign": {"agree": 2, "disagree": 0}, "on_each_pair's_order": {"agree": 1, "disagree": 0}, "mean_difference": 0.4, "mean_absolute_difference_as_percent_of_the_mean_size": 4.9, "mean_absolute_difference_in_changes_between_members_as_percent_of_their_mean_size": 6.5}}}, {"quantity": "the guest's mean stiffness against being moved alone, as a change in per cent from that of the atom that it replaces", "methods_and_checks": ["Each value is from VASP's force constants in that method, our T-matrix for one defect, and phono3py's Boltzmann equation, with our own sum over the three lowest branches. HSE06 and PBEsol take part of their force constants from r²SCAN, so the three aren't independent. Scattering by free carriers is left out, and for dopants that give them the measured added resistivity is typically four times r²SCAN's. For other impurities r²SCAN's is typically off by a factor of 1.6, either way. Both missed our pass mark of 1.5."], "members": [{"member": "H", "note": "It's rough in PBEsol, for a reason that its own record gives. It's at 4e (0.4302, 0.1654, 0.6567).", "r²SCAN": -68.0, "HSE06": -68.0, "PBEsol": -68.0}, {"member": "N", "note": "It's at 4e (0.4302, 0.1654, 0.6567).", "r²SCAN": 33.0, "HSE06": 33.0, "PBEsol": 32.0}], "agreement": {"margin": 2.0, "all methods": {"on_each_member's_sign": {"agree": 2, "disagree": 0}, "on_each_pair's_order": {"agree": 1, "disagree": 0}}, "HSE06 against r²SCAN": {"on_each_member's_sign": {"agree": 2, "disagree": 0}, "on_each_pair's_order": {"agree": 1, "disagree": 0}, "mean_difference": 0.0, "mean_absolute_difference_as_percent_of_the_mean_size": 0.0, "mean_absolute_difference_in_changes_between_members_as_percent_of_their_mean_size": 0.0}, "PBEsol against r²SCAN": {"on_each_member's_sign": {"agree": 2, "disagree": 0}, "on_each_pair's_order": {"agree": 1, "disagree": 0}, "mean_difference": -0.5, "mean_absolute_difference_as_percent_of_the_mean_size": 1.0, "mean_absolute_difference_in_changes_between_members_as_percent_of_their_mean_size": 1.0}}}]}